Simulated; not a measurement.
{"property": "how strain changes a hop's barrier", "host": "θ-Al2O3", "formula": "Al2O3", "defect": "an interstitial Li", "symbol": "Li_i", "method": "Plane-wave PAW DFT, in a supercell of 190 sites with one k-point away from Γ, Gaussian smearing of 0.01 eV and no symmetry, at 0 K and without vibrations, dispersion or spin–orbit coupling. The starts are the lowest form and the highest saddle of the lowest path for long-range travel that a search with elastic bands had found in r²SCAN, without strain and with an older build. r²SCAN relaxed the atoms to 0.005 eV/Å without strain, and to 0.01 at each strain of the series. The saddle, to twice those forces, came from a minimum-mode search that tested its curvature and order once but not its ends, and was mostly followed by relaxations across that mode and our own Newton steps along it. HSE06 and PBEsol each moved the atoms again, without strain. Each method has its own lattice and elastic constants, and its cutoff's middle is 570 eV in r²SCAN, 510 eV in HSE06 and 510 eV in PBEsol. Each relaxed cell was searched for lower electronic states. A strained one starts from the unstrained structure and magnetic order, so another form may come lower under strain. Dipoles come from the stress less the perfect supercell's, averaged over the defect's own symmetry. Charged formation energies have Kumagai and Oba's correction, with r²SCAN's static permittivity and its slope in the strain. Their dipoles take the band edge's own slope, in place of the program's estimated offset. A barrier is a plain difference of energies.", "known_error": "This kind missed its check against measurements. The main methods missed five measured migration volumes, all small, by 93% of their mean size on average. Only one was in a host with a gap, germanium, where r²SCAN has the right sign but over twice the size. No saddle's anisotropy was checked. A migration volume can depend on the supercell's size, mostly in oxides and Ge. In r²SCAN a larger supercell changed 13 of 77 migration volumes by over 10% and 0.5 Å³, with a median of 19% among those. Ten of them were among the 32 in oxides, and two among the five in Ge.", "definitions": "Strain and stress are positive in tension. The conventional cell's a lies along x and its b in the plane of x and y, and tensors are listed as xx, yy, zz, yz, xz and xy. The elastic dipole is minus the formation energy's slope in the strain, with the atoms' chemical potentials fixed. The relaxation volume is that energy's slope in the pressure, where 1 Å³ is 6.24 meV/GPa. It's the crystal's change of volume at a fixed number of sites. An atom's listed neighbours are only its nearest, and may leave out bonds that are over about a tenth longer. A charged defect's values depend on where its electrons go, and have the Fermi level tied to the valence band's top unless they name the conduction band. Where a strain splits either edge, dipoles and slopes take its mean. The barrier is the saddle's energy over the lowest form's, which needn't lie beside it, and leaves out the defect's formation. The migration dipole is the saddle's less the mean over the lowest form's orientations, and a positive migration volume means that pressure raises the barrier. Under biaxial strain the crystal is a film on the named plane with a free face, and under uniaxial stress a bar along the named direction with free sides, both by linear elasticity.", "notes": ["This charge needn't be the stable one at a given Fermi level.", "Without strain, one such path runs only along one line, or any equivalent one, and the search found none as low that spreads further."], "host_crystal": {"space_group": "C2/m", "a_b_c_Å": {"r²SCAN": [11.809, 2.91, 5.621], "HSE06": [11.802, 2.908, 5.615], "PBEsol": [11.814, 2.919, 5.635]}, "β_in_r²SCAN_degrees": 104.1, "volume_per_atom_Å3": {"r²SCAN": 9.37, "HSE06": 9.35, "PBEsol": 9.42}, "bulk_modulus_GPa": {"r²SCAN": 203, "HSE06": 203, "PBEsol": 190}, "elastic_constants_in_r²SCAN_GPa": {"C11": 298, "C12": 123, "C13": 147, "C15": -30, "C22": 428, "C23": 71, "C25": 16, "C33": 444, "C35": 17, "C44": 83, "C46": 23, "C55": 113, "C66": 133}, "band_gap_eV": {"r²SCAN": 5.57, "HSE06": 6.6, "PBEsol": 4.55}, "gap_under_pressure_meV_per_GPa": {"r²SCAN": 44.9, "HSE06": 45.4, "PBEsol": 44.9}}, "lowest_form": {"charge": 1, "net_spin_μB": 0, "structure_in_r²SCAN": {"point_group_within_0.1_Å": "m", "in_words": "One Li lies between the sites, with 3 O at 1.70 to 1.81 Å and 3 Al at 2.26 to 2.47 Å.", "nearest_atoms_Å": ["Li 0.00 0.00 0.00", "O -1.58 0.00 0.63", "O 1.04 1.41 -0.44", "O 1.04 -1.42 -0.44", "Al 1.44 0.00 -1.74", "Al -2.04 -0.01 -1.10", "Al 1.49 -1.50 1.28"]}, "Bader_charges_and_volumes_in_r²SCAN": "Li +0.86 e and 2.5 Å³; the perfect host's Al +2.59 e and 3.3 Å³; the perfect host's O -1.73 e and 13.4 Å³", "elastic_dipole_eV": {"r²SCAN": [12.6, 6.8, 1.2, 0.0, 3.0, 0.0], "HSE06": [12.4, 6.7, 1.1, 0.0, 3.2, 0.0], "PBEsol": [12.0, 6.7, 1.2, 0.0, 3.1, 0.0]}, "relaxation_volume_Å3": {"r²SCAN": 6.2, "HSE06": 6.2, "PBEsol": 6.7}, "relaxation_volume_with_the_Fermi_level_at_the_conduction_band_Å3": {"r²SCAN": 13.4, "HSE06": 13.4, "PBEsol": 13.8}}, "saddle": {"charge": 1, "net_spin_μB": 0, "structure_in_r²SCAN": {"point_group_within_0.1_Å": "1", "in_words": "One Li lies between the sites, with 2 O at 1.67 to 1.71 Å, 1 O at 2.12 Å, 1 Al at 2.22 Å and 1 Al at 2.41 Å.", "nearest_atoms_Å": ["Li 0.00 0.00 0.00", "O 1.46 -0.76 -0.33", "O -1.34 0.75 0.75", "O -0.31 0.66 -2.00", "Al -1.83 0.78 -0.99", "Al 1.67 0.74 -1.58"]}, "Bader_charges_and_volumes_in_r²SCAN": "Li +0.87 e and 2.6 Å³", "elastic_dipole_eV": {"r²SCAN": [14.7, 7.5, 0.6, 0.3, 3.1, -3.7], "HSE06": [14.4, 7.5, 0.5, 0.3, 3.3, -3.6], "PBEsol": [13.9, 7.4, 0.7, 0.4, 3.1, -3.5]}, "relaxation_volume_Å3": {"r²SCAN": 7.0, "HSE06": 6.9, "PBEsol": 7.5}, "relaxation_volume_with_the_Fermi_level_at_the_conduction_band_Å3": {"r²SCAN": 14.2, "HSE06": 14.2, "PBEsol": 14.6}}, "hop": {"largest_moves_between_its_ends": "Li by (0.4, 1.5, -0.2) Å", "barrier_eV": {"r²SCAN": 0.39, "HSE06": 0.38, "PBEsol": 0.36}, "migration_dipole_eV": {"r²SCAN": [2.1, 0.8, -0.6, 0.3, 0.1, -3.7], "HSE06": [2.0, 0.8, -0.6, 0.3, 0.1, -3.6], "PBEsol": [1.9, 0.7, -0.5, 0.4, 0.0, -3.5]}, "migration_volume_Å3": {"r²SCAN": 0.8, "HSE06": 0.8, "PBEsol": 0.8}, "slopes_of_the_barrier": {"meV_per_%_of_biaxial_strain": {"(0 0 1)": {"r²SCAN": -32, "HSE06": -32, "PBEsol": -29}}, "meV_per_%_of_strain_under_uniaxial_stress": {"[1 0 0]": {"r²SCAN": -21, "HSE06": -20, "PBEsol": -19}}}, "classical_rates_with_an_assumed_prefactor_of_1e13_per_s": {"at_400_°C": {"log10_of_hops_per_s": {"r²SCAN": 10.1, "HSE06": 10.2, "PBEsol": 10.3}, "factor_at_1_GPa_of_pressure": {"r²SCAN": 0.92, "HSE06": 0.92, "PBEsol": 0.92}, "range_of_the_methods_in_decades": 0.2}}}, "agreement_of_the_methods": "Each of the defect's volumes and slopes has 3 methods. Of the 7 that aren't close to zero, they agree on every sign, and their range is a median 7% of the largest size.", "series_in_r²SCAN": {"hydrostatic_pressure": {"volume_change_%": [-1.5, 0.0, 1.5], "pressure_GPa": [3.14, 0.0, -2.97], "lowest_form": {"mean_distance_from_Li_to_its_3_nearest_O_Å": [1.764, 1.775, 1.786]}, "saddle": {"mean_distance_from_Li_to_its_2_nearest_O_Å": [1.683, 1.691, 1.7]}, "barrier_eV": [0.401, 0.386, 0.371]}, "biaxial_strain_on_(0 0 1)": {"strain_%": [-2.0, -1.0, 0.0, 1.0, 2.0], "stress_GPa": [-8.51, -4.3, 0.0, 4.27, 8.45], "volume_change_per_unit_strain": 1.5, "lowest_form": {"mean_distance_from_Li_to_its_3_nearest_O_Å": [1.74, 1.757, 1.775, 1.793, 1.811]}, "saddle": {"mean_distance_from_Li_to_its_2_nearest_O_Å": [1.67, 1.681, 1.691, 1.703, 1.715]}, "barrier_eV": [0.448, 0.417, 0.386, 0.354, 0.321]}, "uniaxial_stress_along_[1 0 0]": {"strain_%": [-1.0, 0.0, 1.0], "stress_GPa": [-2.09, 0.0, 2.14], "volume_change_per_unit_strain": 0.45, "lowest_form": {"mean_distance_from_Li_to_its_3_nearest_O_Å": [1.771, 1.775, 1.78]}, "saddle": {"mean_distance_from_Li_to_its_2_nearest_O_Å": [1.688, 1.691, 1.695]}, "barrier_eV": [0.408, 0.386, 0.366]}}, "run_times": ["r²SCAN relaxation and search for lower states of the perfect supercell, in the DFT code (190 atoms): 121 s on 8 vCPUs (AMD EPYC).", "r²SCAN relaxation and search for lower states, in the DFT code (191 atoms): 132 s on 8 vCPUs (AMD EPYC).", "r²SCAN relaxations and searches for lower states under strain of the perfect supercell, in the DFT code, 3 runs (190 atoms): 175 to 450 s each on 8 vCPUs (AMD EPYC).", "r²SCAN relaxations and searches for lower states under strain, in the DFT code (191 atoms): 842 s on 8 vCPUs (AMD EPYC).", "r²SCAN saddle search and search for lower states, in the DFT code (191 atoms): 477 s on 8 vCPUs (AMD EPYC).", "r²SCAN saddle searches and searches for lower states under strain, in the DFT code (191 atoms): 1,355 s on 8 vCPUs (Intel Xeon).", "HSE06 relaxation and search for lower states of the perfect supercell, in the DFT code (190 atoms): 25 s on one H200.", "HSE06 relaxation and search for lower states, in the DFT code (191 atoms): 29 s on one H200.", "HSE06 saddle search and search for lower states, in the DFT code (191 atoms): 26 s on one H200.", "PBEsol relaxation and search for lower states of the perfect supercell, in the DFT code (190 atoms): 55 s on 8 vCPUs (AMD EPYC).", "PBEsol relaxation and search for lower states, in the DFT code (191 atoms): 95 s on 8 vCPUs (Intel Xeon).", "PBEsol saddle search and search for lower states, in the DFT code (191 atoms): 70 s on 8 vCPUs (AMD EPYC)."]}